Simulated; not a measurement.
{"step": "(CH3)3CNH2* → CH3C(CH2)(CH3)NH2* + H*", "covered_by": "N(CH3)2*, 4 in the cell, or 3.6 a nm²", "face": "Mo(110)", "about": "Part of a network of reactions for the thermal atomic layer deposition of Mo on itself. The slab was cut from the crystal at rev-vdW-DF2's lattice (a = 3.149 Å), and is 6.7 Å thick, with its lowest 50% of atoms held. In rev-vdW-DF2's tests of this slab with Cl, CO and an adatom, a finer k-mesh than the energies' moved an energy of adsorption by up to 0.03 eV (1.5%), a wider cell (where the site was the same) by 0.02 eV (0.8%), and more held layers by 0.02 eV (0.9%), where the percentages are of those energies' mean size. ", "method": "Plane-wave PAW DFT in our DFT code. rev-vdW-DF2 made the structures and vibrations, from starts that learned potentials proposed, and r²SCAN+rVV10, optB88-vdW and RPBE are single points on those structures. optB88-vdW is close kin to rev-vdW-DF2, so their agreement shows little. RPBE has no dispersion, so it binds large fragments too weakly, to the slab and to each other. A star marks what is adsorbed. Energies are electronic, with no zero-point energy unless they say so. PET-MAD ran with D3 dispersion. The slab is Mo64, with its lowest 32 atoms held, in a cell of 1.12 nm² by 25 Å, with a dipole correction. Its k-mesh is 2×2 shifted for structures and 3×3 for energies, which are extrapolated from a Gaussian smearing of 0.2 eV. Each energy had a search for lower electronic states. rev-vdW-DF2's also tested for a magnet, and the other methods have spin only where it found one. In a bond or a structure the slab's atoms are marked (s) and the layer's (l), and z is from the slab's highest atom under the layer alone. Atoms count as bonded within 1.22 times the sum of their covalent radii plus 0.1 Å, and hollows of different stacking aren't told apart. Wavenumbers are with the slab held still, so by the reduced mass the stretch of a bond to one of its atoms is too low, by up to about half where that atom is much the lighter. The layer is held still too, so the stretch of a heavy atom's bond to one of its light atoms can be several times too low. The layer's copies are spectators, and whatever the equation names is added to them. Every structure has that same count, which stay whole on the slab but are arranged anew, and its energy is taken against the layer alone, as its own search arranged it, which needn't be the lowest way. What is added can squeeze the spectators into the rest of a small cell, which can cost more than on a wide face at this coverage. Only a metal atom that is added, bare or in a complex, may bond to spectators, and not if one of its ligands is their like. Any other bond to one counts as another species, and so as another step. Whether such a layer would form, or last at a process's temperature, isn't tested here. Each reactant and product is at its lowest found, in a cell of its own with the whole layer.", "the_layer_alone_in_rev-vdW-DF2": {"copies_by_their_bonds": {"N to 2 Mo": 4}}, "search": "The learned potential PET-MAD began 18 scans and 40 guesses with the bonds half made, tried tops in 80 further arrangements of the spectators, and refined the lowest. DFT tried 3 of its lowest paths, and a lower one may exist. Moves between sites, of the spectators too, are taken to be faster than the step.", "known_errors": ["Against 15 barriers of small molecules on Ru, Rh, Ir and NiAl, derived from measurements (three are those of functionals that match molecular beams, one of them RPBE), the mean absolute error was 0.41 eV (46% of the mean size) in rev-vdW-DF2, 0.50 (55%) in r²SCAN+rVV10, 0.35 (39%) in optB88-vdW and 0.16 (18%) in RPBE. On average rev-vdW-DF2 put the 7 from the gas 0.56 eV (77%) too low, the 5 splittings on the surface 0.29 eV (31%) too low and the 3 recombinations 0.28 eV (22%) too high. In rev-vdW-DF2, 29 differences between them of over 0.2 eV (0.87 on average) were 58% off, and 86% had the right sign. So rev-vdW-DF2 missed our pass mark (0.2 eV and 25%, with differences under 50% off and 85% right in sign). RPBE met it. Trends between faces are barely tested. No measured case had a halogen, a precursor or a large ligand, or was on Mo or a silicide.", "That check is of clean faces. Among spectators only two values were checked, water's binding among O on Ru and CO's barrier to burning among O on Rh (with 0.44 of a layer, against the measured 0.5), and the mean absolute error was 0.18 eV (20% of the mean size) in rev-vdW-DF2, 0.33 (37%) in r²SCAN+rVV10, 0.18 (21%) in optB88-vdW and 0.27 (30%) in RPBE. These are too few for a pass.", "A lower arrangement may exist. A fragment that is no step's reactant has seldom had such a start.", "Of 161 random states and tops on covered faces, a search twice as long from another seed found one lower by over 0.1 eV for 29 (18%), by 1.12 eV at most, and only a higher one for 25. It found one for 1 of the 2 that had none.", "In 14 random cases with no spin in the narrower cells, VASP's r²SCAN+rVV10 gave the saddles' heights over their two ends within 0.008 eV of this program's on average (1.0% of their mean size), and 0.04 eV at worst."], "outcome": "The top is a saddle that was converged on DFT's forces, with a negative curvature along its mode. DFT relaxations from its two sides gave the structures before and after it. Those could stop at 0.05 eV/Å, so either may be a shelf and no true minimum.", "top_above_the_reactants_eV": {"covered": {"rev-vdW-DF2": 0.79, "r²SCAN+rVV10": 0.81, "optB88-vdW": 0.88, "RPBE": 1.11, "range": "0.32 eV, 36% of their mean size (0.09 eV without RPBE)"}, "clean": {"rev-vdW-DF2": 0.64, "r²SCAN+rVV10": 0.66, "optB88-vdW": 0.72, "RPBE": 0.87}}, "top_above_the_free_molecule_eV": {"covered": {"rev-vdW-DF2": 0.61, "r²SCAN+rVV10": 0.51, "optB88-vdW": 0.54, "RPBE": 2.6, "range": "2.09 eV, 196% of their mean size (0.10 eV without RPBE)", "signs": "agree"}, "clean": {"rev-vdW-DF2": -0.7, "r²SCAN+rVV10": -0.83, "optB88-vdW": -0.68, "RPBE": 0.5}}, "rise_of_the_top_from_the_clean_face_eV": {"rev-vdW-DF2": 1.32, "r²SCAN+rVV10": 1.34, "optB88-vdW": 1.22, "RPBE": 2.1, "range": "0.88 eV, 59% of their mean size (0.12 eV without RPBE)", "signs": "agree"}, "rates": {"about": "By transition-state theory, at kT/h over the highest in free energy of the top and the two sides, with no tunnelling, diffusion or count of equivalent paths. Where two fragments meet, a constant is per site, and is to be multiplied by both coverages. The adsorbate's atoms vibrate harmonically on a rigid slab, with imaginary modes and those under 50 cm⁻¹ raised to that, which understates the entropy of what is loosely bound. They leave out the layer's own vibrations and the entropy of its arrangements. The products apart have no energy here, so no rise to them is counted.", "°C": [200, 300, 400], "forward": {"rev-vdW-DF2_zero_point_change_to_the_top_eV": -0.17, "rev-vdW-DF2_prefactor_over_the_top_at_300_°C_per_s": "1.5e+12", "log10_rate_constant_per_s": {"rev-vdW-DF2": [5.5, 6.7, 7.6], "r²SCAN+rVV10": [5.3, 6.6, 7.4], "optB88-vdW": [4.6, 6.0, 6.9], "RPBE": [2.2, 4.0, 5.2], "range": [3.3, 2.7, 2.4], "range_without_RPBE": [0.9, 0.7, 0.7]}}, "from_the_gas": {"about": "Of an ideal gas that is trapped at every collision, and then either leaves or takes this step, on 15 sites a nm². It assumes a free way to where the path begins, which may be a ready hole in the layer, so the real chance may be orders of magnitude lower.", "collisions_per_site_and_s_at_10_Pa": [9400.0, 8600.0, 7900.0], "log10_chance_per_collision_if_the_way_in_is_free": {"rev-vdW-DF2": [-11.0, -10.0, -9.2], "r²SCAN+rVV10": [-9.9, -9.1, -8.4], "optB88-vdW": [-10.2, -9.3, -8.6], "RPBE": [-32.2, -27.5, -24.1], "range": [22.3, 18.4, 15.7], "range_without_RPBE": [1.1, 0.9, 0.8]}}}, "in_rev-vdW-DF2": {"apart": {"(CH3)3CNH2*": "N to 1 Mo"}, "along_the_path": {"before": {"eV_against_the_top_on_the_structures_mesh": -0.77, "parting_C10–H13_Å": 1.1, "bonded": "N to 1 Mo"}, "top": {"eV_against_the_top_on_the_structures_mesh": 0.0, "parting_C10–H13_Å": 1.53, "bonded": "C to 1 Mo; H to 1 Mo; N to 1 Mo"}, "after": {"eV_against_the_top_on_the_structures_mesh": -0.72, "parting_C10–H13_Å": 2.44, "bonded": "C to 1 Mo; H to 3 Mo; N to 1 Mo"}}, "at_the_top": {"bonds_to_the_slab_Å": {"C10–Mo(s)": [2.46], "H13–Mo(s)": [1.84], "N14–Mo(s)": [2.32]}, "own_bonds_Å": {"C1–C5": 1.52, "C5–C6": 1.54, "C5–C10": 1.53, "C5–N14": 1.5}, "bader_charge_e": -0.4, "bader_charges_e": {"C1": 0.02, "C5": 0.33, "C6": 0.01, "C10": -0.22, "N14": -1.02}, "work_function_eV": {"the_layer_alone": 3.21, "with_it": 2.86}, "wavenumbers_cm-1": "1148i 94 119 127 147 199 209 255 346 355 358 414 426 477 522 548 697 751 890 912 928 951 964 1030 1060 1084 1160 1215 1298 1344 1363 1389 1417 1427 1443 1447 1553 1617 2897 2924 2934 2964 2968 2991 3020 3022 3292 3364", "to_the_nearest_spectators_Å": ["H16–H(l) 2.02", "H11–H(l) 2.13", "H4–H(l) 2.15"], "structure_Å": "C1 0.00 0.00 3.49; H2 0.38 -0.91 3.99; H3 -0.74 0.47 4.15; H4 -0.49 -0.31 2.55; C5 1.14 0.96 3.19; C6 1.84 1.33 4.51; H7 1.13 1.84 5.18; H8 2.20 0.43 5.03; H9 2.69 2.01 4.34; C10 0.66 2.23 2.47; H11 1.43 3.01 2.50; H12 -0.22 2.65 2.99; H13 -0.24 1.73 1.33; N14 2.09 0.22 2.30; H15 2.34 -0.68 2.73; H16 2.96 0.76 2.23; Mo(s) 0.83 2.46 0.02; Mo(s) 1.83 -0.17 0.03; H(l) 4.79 -0.09 2.02; H(l) 3.46 3.15 1.86; H(l) -1.55 -2.12 3.02"}}, "notes": ["In RPBE the reactant lies above the free molecule at this structure, so barriers and rates from that state mean little there."], "run_times": ["a search for a fragment's layers with the learned potential PET-MAD (136 atoms): 2,316 s on 16 vCPUs (AMD EPYC).", "anneals by molecular dynamics, and relaxations with a learned potential, and not DFT (100 atoms): 126 s on one shared H100.", "relaxations with a learned potential, and not DFT (100 atoms): 2 s on one shared H100.", "rev-vdW-DF2 relaxation of a slab in our DFT code, 5 runs (100 atoms): 68 to 130 s each on 16 vCPUs (AMD EPYC).", "rev-vdW-DF2 single point on a slab in our DFT code, with a search for lower electronic states, 3 runs (100 to 116 atoms): 123 to 355 s each on 16 vCPUs (AMD EPYC, Intel Xeon).", "a search for a fragment's poses with the learned potential PET-MAD (80 atoms): 191 s on 16 vCPUs (AMD EPYC).", "a search for a step's saddles with the learned potential PET-MAD, 2 runs (80 to 116 atoms): 791 to 1,131 s each on 16 vCPUs (AMD EPYC, Intel Xeon).", "a search for a fragment's poses among spectators with the learned potential PET-MAD (116 atoms): 559 s on 16 vCPUs (AMD EPYC).", "rev-vdW-DF2 search for a saddle and its ends in our DFT code, with the learned potential PET-MAD choosing the steps (116 atoms): 809 s on 16 vCPUs (AMD EPYC).", "r²SCAN+rVV10 single point on a slab in our DFT code, with a search for lower electronic states, 2 runs (100 to 116 atoms): 133 to 213 s each on 16 vCPUs (AMD EPYC, Intel Xeon).", "optB88-vdW single point on a slab in our DFT code, with a search for lower electronic states, 2 runs (100 to 116 atoms): 53 to 55 s each on 16 vCPUs (AMD EPYC).", "RPBE single point on a slab in our DFT code, with a search for lower electronic states, 2 runs (100 to 116 atoms): 39 to 62 s each on 16 vCPUs (AMD EPYC, Intel Xeon).", "rev-vdW-DF2 force constants of an adsorbate by finite differences in our DFT code, 3 runs (116 atoms): 531 to 1,063 s each on 16 vCPUs (AMD EPYC, Intel Xeon)."]}